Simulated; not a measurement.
{"material": "amorphous Ge₂₄Te₄₄Se₃₂", "family": "selector and phase-change alloys", "design": {"base": "Te", "second": "Se", "second_percent": 32, "third": "Ge", "third_percent": 24, "fourth": null, "fourth_percent": 0}, "nominal_atomic_percent": {"Ge": 24.0, "Se": 32.0, "Te": 44.0}, "method": "One cell of this glass, which learned potentials quenched from the melt and DFT then relaxed. One cell's values scatter about the glass's. The melts were cooled under a load, which was chosen to bring six trial glasses near their measured densities. So fast a quench leaves more disorder than a real glass has, and the composition may really crystallise or unmix. VASP then calculated the cells in r²SCAN+rVV10 at one k-point, without spin. A cell counts as relaxed if no force is over 0.15 eV/Å. A learned potential proposes how the ions follow a strain or a field, and directions in which it slides are pinned. That can leave one cell's modulus a fifth too high. The moduli are Voigt's averages, an upper bound. Neighbours are counted within 0.4 Å of the sum of their covalent radii but not across four-membered rings, and their means are over the atoms. The mean bond length averages each kind of bond's median. The formation energy is from the elements' crystals and molecules, whose runs had their own cutoff and k-meshes, with no correction. The electrons' responses are plain r²SCAN's. The spectrum is of independent electrons on a finer mesh, with the empty bands raised by HSE06's shift. Tauc's line is fitted where α is 100,000 to 400,000 per cm. The index is at 1550 nm, from that spectrum alone. The index leaves out the defects' absorption, below the Tauc gap or under 0.25 eV in r²SCAN. A nearly gapless cell's index can be a fifth from the others'.", "check_against_measurements": {"summary": "Against measurements on chalcogenide films and glasses, this method's mean error, and its root-mean-square error in a change, were: density 3% low and 4% (32 cases, and 1 with no value); Young's modulus 14% low and 20% (32 cases); index 7% high and 11% (18 cases); dielectric constant κ 4% high and 24% (8 cases, and 2 with no value); Tauc gap 22% low and 29% (27 cases). Over amorphous materials of all sorts, they were 1% high and 2% for 50 bond lengths, and 1% high and 13% for 53 coordination numbers. Between like materials the Tauc gap did no better than predicting no change. There were too few cases to judge dielectric constant κ. No formation energy or thermal conductivity was compared.", "properties": {"density": {"bar": "met", "least_change_taken_as_resolved": "10%"}, "Young's modulus": {"bar": "missed, with an error in a change of 20%, against a bar of 13% and 44% for predicting no change", "least_change_taken_as_resolved": "22%"}, "refractive index": {"bar": "missed, with an error in a change of 11%, against a bar of 3.5% and 22% for predicting no change", "least_change_taken_as_resolved": "13%"}, "mean bond length": {"bar": "missed, with an error in a change of 2.7% among films, against a bar of 2% and 22% for predicting no change", "least_change_taken_as_resolved": "4%"}, "mean coordination number": {"bar": "missed, with an error in a change of 13% (15% among films), against a bar of 10% and 69% for predicting no change", "least_change_taken_as_resolved": "17%"}}, "failed": {"Tauc gap, between like materials": "an error in a change of 29%, against a bar of 9% and 24% for predicting no change"}}, "atoms_in_the_cell": {"Ge": 24, "Se": 32, "Te": 44}, "density_g_per_cm3": 4.874, "youngs_modulus_gpa": 15.951, "mean_coordination": 2.52, "mean_bond_length_angstrom": 2.547, "formation_energy_ev_per_atom": -0.054, "bulk_modulus_gpa": 12.992, "shear_modulus_gpa": 6.157, "failures": [], "structure_from_the_learned_potential": {"cubic_cell_side_angstrom": 14.897, "positions_angstrom": {"Ge": [[14.211, 5.139, 13.837], [3.452, 7.634, 8.76], [13.419, 0.269, 4.203], [5.468, 9.097, 11.36], [5.329, 1.346, 8.235], [1.837, 10.0, 2.833], [6.004, 4.932, 7.555], [0.357, 1.858, 7.142], [9.647, 0.22, 3.696], [9.121, 1.32, 11.9], [3.563, 2.924, 5.359], [7.531, 12.79, 5.392], [8.322, 3.22, 14.073], [0.172, 8.711, 9.564], [2.746, 5.873, 0.191], [2.625, 13.055, 0.985], [10.77, 6.229, 13.889], [4.789, 11.615, 4.103], [13.425, 10.608, 12.484], [13.371, 13.505, 11.372], [12.543, 3.629, 4.952], [1.82, 2.994, 13.088], [12.55, 1.499, 10.219], [4.748, 10.328, 14.754]], "Se": [[13.367, 14.21, 9.108], [13.224, 0.65, 12.477], [4.113, 9.474, 3.294], [12.445, 5.415, 0.477], [1.589, 10.925, 0.644], [11.339, 0.074, 5.378], [1.571, 3.747, 6.359], [3.754, 3.881, 14.177], [7.519, 3.095, 11.823], [9.722, 2.351, 2.62], [2.079, 7.856, 10.672], [4.964, 4.852, 5.41], [0.296, 12.152, 12.173], [13.522, 5.801, 4.719], [10.845, 5.45, 11.712], [5.101, 9.352, 9.008], [1.297, 4.14, 11.137], [10.17, 0.738, 9.925], [0.977, 6.865, 13.866], [4.34, 0.825, 6.107], [13.607, 2.415, 3.213], [7.656, 0.231, 5.006], [4.455, 5.501, 9.29], [7.107, 2.928, 8.129], [13.483, 8.494, 11.334], [3.862, 10.433, 12.483], [8.044, 14.271, 12.868], [0.314, 14.847, 5.716], [11.599, 11.941, 11.731], [10.428, 2.137, 13.714], [0.154, 3.136, 14.761], [7.011, 11.803, 3.247]], "Te": [[5.194, 6.606, 12.205], [0.596, 11.101, 8.604], [3.227, 13.608, 3.45], [2.164, 5.687, 2.766], [0.393, 7.896, 2.663], [7.815, 10.124, 11.744], [6.223, 3.133, 2.659], [9.989, 4.048, 4.493], [2.295, 0.448, 12.719], [14.572, 7.004, 7.679], [6.822, 14.208, 8.98], [5.311, 12.192, 6.612], [2.212, 7.781, 6.532], [13.164, 11.397, 7.223], [13.613, 9.804, 5.007], [9.75, 12.096, 6.604], [8.671, 9.936, 8.045], [11.957, 14.349, 0.683], [4.93, 13.017, 10.576], [10.687, 8.888, 14.016], [10.851, 9.025, 9.484], [11.384, 7.125, 5.235], [9.186, 9.421, 3.183], [6.887, 1.471, 0.555], [0.912, 14.809, 0.22], [13.141, 9.749, 0.021], [1.303, 0.576, 9.237], [8.523, 5.584, 0.2], [9.67, 13.338, 1.798], [3.483, 2.209, 9.853], [11.571, 6.586, 8.421], [11.235, 7.807, 2.456], [4.91, 7.367, 14.882], [7.935, 6.659, 7.31], [13.47, 4.686, 11.389], [12.895, 2.925, 7.488], [5.039, 13.159, 0.016], [7.413, 10.024, 14.474], [7.228, 7.463, 3.275], [0.886, 11.563, 4.668], [6.246, 8.161, 5.732], [3.455, 2.774, 2.696], [5.534, 0.035, 12.587], [13.779, 13.241, 2.49]]}}, "structure_relaxed_by_dft": {"cubic_cell_side_angstrom": 14.989, "positions_angstrom": {"Ge": [[14.402, 5.213, 13.88], [3.54, 7.733, 8.834], [13.479, 0.259, 4.216], [5.477, 9.175, 11.469], [5.277, 1.284, 8.252], [1.846, 10.06, 2.814], [5.967, 4.917, 7.645], [0.291, 1.859, 7.186], [9.707, 0.202, 3.685], [9.071, 1.214, 11.992], [3.546, 2.931, 5.433], [7.564, 12.829, 5.367], [8.29, 3.225, 14.106], [0.219, 8.929, 9.623], [2.782, 5.975, 0.284], [2.661, 13.156, 0.932], [10.908, 6.164, 13.757], [4.819, 11.593, 4.056], [13.481, 10.68, 12.6], [13.385, 13.613, 11.508], [12.575, 3.613, 5.005], [1.986, 3.095, 13.287], [12.472, 1.484, 10.313], [4.84, 10.437, 14.87]], "Se": [[13.381, 14.333, 9.237], [13.229, 0.676, 12.598], [4.103, 9.446, 3.292], [12.543, 5.414, 0.328], [1.612, 11.021, 0.633], [11.398, 0.061, 5.387], [1.526, 3.739, 6.403], [3.889, 3.993, 14.409], [7.463, 2.998, 11.854], [9.85, 2.347, 2.632], [2.116, 8.013, 10.712], [4.905, 4.889, 5.512], [0.226, 12.277, 12.316], [13.556, 5.806, 4.781], [11.13, 5.293, 11.612], [5.194, 9.438, 9.099], [1.588, 4.335, 11.359], [10.168, 0.47, 10.096], [1.05, 6.966, 13.985], [4.329, 0.802, 6.097], [13.673, 2.428, 3.248], [7.692, 0.187, 4.968], [4.448, 5.559, 9.391], [7.055, 2.89, 8.172], [13.622, 8.595, 11.382], [3.843, 10.459, 12.648], [7.972, 14.286, 12.969], [0.246, 14.929, 5.782], [11.633, 12.006, 11.85], [10.386, 2.109, 13.771], [0.254, 3.249, 14.897], [7.03, 11.848, 3.202]], "Te": [[5.213, 6.703, 12.34], [0.575, 11.302, 8.641], [3.208, 13.566, 3.459], [2.129, 5.759, 2.84], [0.351, 7.987, 2.673], [7.832, 10.18, 11.776], [6.256, 3.238, 2.769], [9.987, 3.909, 4.602], [2.268, 0.522, 12.818], [14.82, 7.058, 7.83], [6.732, 14.237, 9.053], [5.303, 12.206, 6.551], [2.308, 7.874, 6.592], [13.264, 11.602, 7.17], [13.778, 9.768, 5.144], [9.808, 12.165, 6.537], [8.865, 9.866, 7.893], [12.02, 14.481, 0.695], [4.884, 13.063, 10.697], [10.729, 8.809, 13.977], [11.026, 9.262, 9.513], [11.438, 7.133, 5.307], [9.292, 9.521, 3.07], [6.819, 1.601, 0.611], [0.925, 14.925, 0.244], [13.107, 9.716, 0.004], [1.189, 0.692, 9.357], [8.629, 5.637, 14.967], [9.746, 13.411, 1.794], [3.477, 2.25, 9.829], [11.867, 6.874, 8.488], [11.352, 7.831, 2.551], [4.952, 7.492, 0.028], [7.931, 6.589, 7.418], [13.859, 4.687, 11.388], [12.913, 2.92, 7.545], [5.148, 13.253, 0.03], [7.501, 10.192, 14.512], [7.371, 7.515, 3.272], [0.937, 11.58, 4.706], [6.398, 8.14, 5.729], [3.484, 2.874, 2.773], [5.463, 0.01, 12.695], [13.855, 13.345, 2.473]]}}, "run_times": ["melt and quench on a learned NEP in LAMMPS, and an anneal on PET-MAD-S 1.6, 6 runs (100 atoms): 1,171 to 1,308 s each on 4 vCPUs (AMD EPYC).", "r²SCAN+rVV10 relaxation in VASP, 6 runs (100 atoms): 753 to 2,886 s each on 16 vCPUs (AMD EPYC, Intel Xeon).", "r²SCAN response to a field in VASP, 3 runs (100 atoms): 1,584 to 3,858 s each on 16 vCPUs (AMD EPYC, Intel Xeon).", "r²SCAN+rVV10 force constants in VASP, 3 runs (100 atoms): 652 to 887 s each on 16 vCPUs (AMD EPYC).", "r²SCAN+rVV10 elastic constants in VASP, 6 runs (100 atoms): 837 to 1,919 s each on 16 vCPUs (AMD EPYC).", "HSE06 levels in VASP, 4 runs (100 atoms): 171 to 1,201 s each on 16 vCPUs (AMD EPYC).", "r²SCAN optical spectrum in VASP, 4 runs (100 atoms): 451 to 981 s each on 16 vCPUs (AMD EPYC, Intel Xeon).", "r²SCAN response to a field in VASP, with no result: 97 s on 16 vCPUs (Intel Xeon)."]}